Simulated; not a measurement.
{"formula": "CsK2Pt3P2", "space_group": "R-3m", "property": "electric field gradients and quadrupole couplings", "method": {"name": "r²SCAN+rVV10", "program": "dft", "known_error": "In our tests on 74 crystals, 83 quadrupole couplings of various elements lay typically 10% from the measured ones, and within 25% four times in five, though small ones can be far off."}, "notes": ["The gradients are for atoms at rest. Vzz is the tensor's principal value of largest size. A coupling is the size of eQVzz/h, for the isotope's tabulated quadrupole moment Q (Stone, IAEA, INDC(NDS)-0833, 2021).", "Spin–orbit coupling is left out, which can move the gradients at and beside Pt. In our tests it moved some heavy elements' by next to nothing, and Bi's in Bi₂Se₃ by over half."], "caution": "Some of these results are doubtful; see the notes after them.", "values": {"sites": {"Cs": {"Vzz_1e21_V_per_m2": -10.4, "asymmetry": 0.0, "isotope": "133Cs", "quadrupole_coupling_size_MHz": 0.859, "highest_NQR_line_MHz": 0.184}, "K": {"Vzz_1e21_V_per_m2": 0.78, "asymmetry": 0.0, "Vzz_axis": "along c (along its bonds to K and P)", "isotope": "39K", "quadrupole_coupling_size_MHz": 1.14, "highest_NQR_line_MHz": 0.57}, "Pt": {"Vzz_1e21_V_per_m2": null}, "P": {"Vzz_1e21_V_per_m2": -1.13, "asymmetry": 0.0}}}, "structure": {"cell": {"a": 5.648, "c": 20.798}, "sites": [["Cs", "3a", 0, 0, 0], ["K", "6c", 0, 0, 0.4138], ["Pt", "9d", 0.5, 0, 0.5], ["P", "6c", 0, 0, 0.2477]], "relaxed_in": "r²SCAN+rVV10", "starting_structure": "a calculated one from the Open Quantum Materials Database"}, "ground_state": {"method": "r²SCAN+rVV10", "program": "dft", "energy_above_hull_meV_per_atom": 5, "magnetic_order": "none"}, "notes_on_the_results": {"notes": ["In 10²¹ V/m², Vzz comes out as −29.5 (asymmetry 0.10) at Pt. That isn't given as a value, since it's what is left of large parts that cancel, on which our codes have disagreed.", "At Cs and P, a coarser mesh of k-points may change the gradient by up to a quarter, or by 0.04 × 10²¹ V/m² where it is small."]}, "run_times": {"this_property": ["r²SCAN+rVV10 single point with electric field gradients, 2 runs (8 atoms): 17 s (1,323 k-points) and 21 s (2,646 k-points) on 16 vCPUs (Intel Xeon)."]}}